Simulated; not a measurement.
{"series": "Permittivity and gap: rutile TiO₂ with 1 M for Ti and 1 interstitial H in 8 formula units, in the lowest arrangement found, stress-free", "what_changes": "M", "about": "These values are gathered from the members' own records, and the series may have further members that aren't given here. A pair of members is compared in the methods that have both. The methods disagree on it if two put it in opposite orders, each by more than any stated margin, and it's otherwise too close to tell if one is within that margin. Signs are counted likewise. A percentage is null where the mean size is within the margin. Agreement between methods doesn't show that they're right.", "quantities": [{"quantity": "1000 over the mean static permittivity", "methods_and_checks": ["DFT in VASP at 0 K, in small ordered cells, from structures that the learned potential PET-MAD proposed. Each functional has its own relaxations. A ferroelectric cell's permittivity is that of one frozen domain. So a dopant or strain that makes it more polar can lower it here, and yet raise it at room temperature, by bringing the Curie point nearer. No such permittivity has a check against measurements. Of the checks against measurements that bear on such cells, r²SCAN+rVV10 passed 1 and missed 3, as the members' records say. It missed the check of changes with doping and alloying. A doped cell is one arrangement in one shape of cell, either of which can decide the sign of a change. Undoped rutile TiO₂ is much too soft here. Its permittivity in r²SCAN+rVV10 is about 270 along a and 440 along c, against a measured 90 and 167 at room temperature, and 115 and 251 at 4 K (Samara and Peercy). So it probably turns polar too readily with strain or dopants. In PBEsol even the stress-free crystal distorts, by its vibration at (½, ½, ¼), which the real one doesn't."], "members": [{"member": "Al", "note": "By formal charges, its ions' shifts give a polarisation in µC/cm² of 10.6 in r²SCAN+rVV10, 11.9 in PBEsol and 8.9 in the LDA.", "r²SCAN+rVV10": 10.3, "PBEsol": 8.3, "LDA": 8.4}, {"member": "B", "note": "By formal charges, its ions' shifts give a polarisation in µC/cm² of 32.5 in r²SCAN+rVV10, 33.2 in PBEsol and 33.6 in the LDA. Its own record lists a doubt.", "r²SCAN+rVV10": 12.9, "PBEsol": 11.8, "LDA": 13.4}, {"member": "Bi", "note": "By formal charges, its ions' shifts give a polarisation in µC/cm² of 17.9 in r²SCAN+rVV10, 18.6 in PBEsol and 16.1 in the LDA. Its own record lists a doubt.", "r²SCAN+rVV10": 16.8, "PBEsol": 17.5, "LDA": 16.5}, {"member": "Dy", "note": "By formal charges, its ions' shifts give a polarisation in µC/cm² of 16.6 in r²SCAN+rVV10, 17.6 in PBEsol and 14.8 in the LDA. Its own record lists a doubt.", "r²SCAN+rVV10": 14.9, "PBEsol": 14.6, "LDA": 15.3}, {"member": "Er", "note": "By formal charges, its ions' shifts give a polarisation in µC/cm² of 15.3 in r²SCAN+rVV10, 16.5 in PBEsol and 13.2 in the LDA. Its own record lists a doubt.", "r²SCAN+rVV10": 14.3, "PBEsol": 13.7, "LDA": 14.3}, {"member": "Ga", "note": "By formal charges, its ions' shifts give a polarisation in µC/cm² of 11.1 in r²SCAN+rVV10, 12.4 in PBEsol and 9.7 in the LDA. Its own record lists a doubt.", "r²SCAN+rVV10": 7.6, "PBEsol": 3.5, "LDA": 8.8}, {"member": "Gd", "note": "By formal charges, its ions' shifts give a polarisation in µC/cm² of 18.4 in r²SCAN+rVV10, 19.3 in PBEsol and 17.2 in the LDA. Its own record lists a doubt.", "r²SCAN+rVV10": 16.6, "PBEsol": 16.4, "LDA": 16.9}, {"member": "In", "note": "By formal charges, its ions' shifts give a polarisation in µC/cm² of 11.2 in r²SCAN+rVV10, 12.8 in PBEsol and 8.7 in the LDA.", "r²SCAN+rVV10": 12.3, "PBEsol": 11.1, "LDA": 12.5}, {"member": "La", "note": "By formal charges, its ions' shifts give a polarisation in µC/cm² of 7.5 in r²SCAN+rVV10, 7.6 in PBEsol and 7.7 in the LDA. Its own record lists a doubt.", "r²SCAN+rVV10": 24.9, "PBEsol": 24.9, "LDA": 27.8}, {"member": "Lu", "note": "By formal charges, its ions' shifts give a polarisation in µC/cm² of 13.5 in r²SCAN+rVV10, 14.8 in PBEsol and 11.3 in the LDA.", "r²SCAN+rVV10": 13.5, "PBEsol": 12.6, "LDA": 13.6}, {"member": "Nd", "note": "By formal charges, its ions' shifts give a polarisation in µC/cm² of 23.1 in r²SCAN+rVV10, 24.5 in PBEsol and 21.9 in the LDA. Its own record lists a doubt.", "r²SCAN+rVV10": 21.2, "PBEsol": 22.2, "LDA": 20.3}, {"member": "Sc", "note": "By formal charges, its ions' shifts give a polarisation in µC/cm² of 9.4 in r²SCAN+rVV10, 10.6 in PBEsol and 7 in the LDA.", "r²SCAN+rVV10": 11.7, "PBEsol": 10.4, "LDA": 11.5}, {"member": "Y", "note": "By formal charges, its ions' shifts give a polarisation in µC/cm² of 16.5 in r²SCAN+rVV10, 17.4 in PBEsol and 14.3 in the LDA. Its own record lists a doubt.", "r²SCAN+rVV10": 15.1, "PBEsol": 14.6, "LDA": 14.9}], "agreement": {"margin": 0.4, "all methods": {"on_each_member's_sign": {"agree": 13, "disagree": 0}, "on_each_pair's_order": {"agree": 74, "disagree": 0, "too_close_to_tell": 4}}, "PBEsol against r²SCAN+rVV10": {"on_each_member's_sign": {"agree": 13, "disagree": 0}, "on_each_pair's_order": {"agree": 76, "disagree": 0, "too_close_to_tell": 2}, "mean_difference": -0.808, "mean_absolute_difference_as_percent_of_the_mean_size": 7.2, "mean_absolute_difference_in_changes_between_members_as_percent_of_their_mean_size": 27.5}, "LDA against r²SCAN+rVV10": {"on_each_member's_sign": {"agree": 13, "disagree": 0}, "on_each_pair's_order": {"agree": 74, "disagree": 0, "too_close_to_tell": 4}, "mean_difference": 0.162, "mean_absolute_difference_as_percent_of_the_mean_size": 4.7, "mean_absolute_difference_in_changes_between_members_as_percent_of_their_mean_size": 23.0}}}, {"quantity": "the permittivity between fields of ±1 MV/cm along the most polarisable axis", "methods_and_checks": ["DFT in VASP at 0 K, in small ordered cells, from structures that the learned potential PET-MAD proposed. Each functional has its own relaxations. Of the checks against measurements that bear on such cells, r²SCAN+rVV10 passed none and missed 1, as the members' records say. A doped cell is one arrangement in one shape of cell, either of which can decide the sign of a change."], "members": [{"member": "Al", "r²SCAN+rVV10": 118.0, "PBEsol": 153.0, "LDA": 117.0}, {"member": "B", "note": "Its own record lists a doubt.", "r²SCAN+rVV10": 87.9, "PBEsol": 95.3, "LDA": 81.8}, {"member": "Bi", "note": "Its own record lists a doubt.", "r²SCAN+rVV10": 71.0, "PBEsol": 70.5, "LDA": 74.3}, {"member": "Dy", "note": "Its own record lists a doubt.", "r²SCAN+rVV10": 71.5, "PBEsol": 76.2, "LDA": 74.0}, {"member": "Er", "note": "Its own record lists a doubt.", "r²SCAN+rVV10": 74.8, "PBEsol": 81.1, "LDA": 77.7}, {"member": "Ga", "note": "Its own record lists a doubt.", "r²SCAN+rVV10": 122.0, "PBEsol": 137.0, "LDA": 108.0}, {"member": "Gd", "note": "Its own record lists a doubt.", "r²SCAN+rVV10": 66.6, "PBEsol": 69.9, "LDA": 69.3}, {"member": "In", "r²SCAN+rVV10": 86.0, "PBEsol": 90.7, "LDA": 80.2}, {"member": "La", "note": "Its own record lists a doubt.", "r²SCAN+rVV10": 54.9, "PBEsol": 52.6, "LDA": 47.3}, {"member": "Lu", "r²SCAN+rVV10": 78.6, "PBEsol": 88.1, "LDA": 81.1}, {"member": "Nd", "note": "Its own record lists a doubt.", "r²SCAN+rVV10": 56.1, "PBEsol": 55.9, "LDA": 59.6}, {"member": "Sc", "r²SCAN+rVV10": 86.9, "PBEsol": 102.0, "LDA": 90.5}, {"member": "Y", "note": "Its own record lists a doubt.", "r²SCAN+rVV10": 71.6, "PBEsol": 76.7, "LDA": 75.5}], "agreement": {"margin": 3.5, "all methods": {"on_each_member's_sign": {"agree": 13, "disagree": 0}, "on_each_pair's_order": {"agree": 62, "disagree": 1, "too_close_to_tell": 15}}, "PBEsol against r²SCAN+rVV10": {"on_each_member's_sign": {"agree": 13, "disagree": 0}, "on_each_pair's_order": {"agree": 66, "disagree": 1, "too_close_to_tell": 11}, "mean_difference": 7.93, "mean_absolute_difference_as_percent_of_the_mean_size": 10.4, "mean_absolute_difference_in_changes_between_members_as_percent_of_their_mean_size": 44.1}, "LDA against r²SCAN+rVV10": {"on_each_member's_sign": {"agree": 13, "disagree": 0}, "on_each_pair's_order": {"agree": 63, "disagree": 1, "too_close_to_tell": 14}, "mean_difference": -0.738, "mean_absolute_difference_as_percent_of_the_mean_size": 5.7, "mean_absolute_difference_in_changes_between_members_as_percent_of_their_mean_size": 26.9}}}, {"quantity": "the gap, in eV", "methods_and_checks": ["DFT in VASP at 0 K, in small ordered cells, from structures that the learned potential PET-MAD proposed. Each functional has its own relaxations, but for the hybrids and any G₀W₀, which are on the r²SCAN+rVV10 structures. Of the checks against measurements that bear on such cells, HSE06 passed 1 and missed none, as the members' records say. A doped cell is one arrangement in one shape of cell, either of which can decide the sign of a change."], "members": [{"member": "Al", "r²SCAN+rVV10": 2.51, "PBEsol": 2.15, "LDA": 2.15, "HSE06": 3.72, "dielectric-dependent hybrid": 3.49}, {"member": "B", "note": "Its own record lists a doubt.", "r²SCAN+rVV10": 2.53, "PBEsol": 2.18, "LDA": 2.13, "HSE06": 3.74, "dielectric-dependent hybrid": 3.54}, {"member": "Bi", "note": "Its own record lists a doubt.", "r²SCAN+rVV10": 1.89, "PBEsol": 1.85, "LDA": 1.47, "HSE06": 2.79, "dielectric-dependent hybrid": 2.72}, {"member": "Dy", "note": "Its own record lists a doubt.", "r²SCAN+rVV10": 2.61, "PBEsol": 2.27, "LDA": 2.21, "HSE06": 3.8, "dielectric-dependent hybrid": 3.63}, {"member": "Er", "note": "Its own record lists a doubt.", "r²SCAN+rVV10": 2.58, "PBEsol": 2.23, "LDA": 2.18, "HSE06": 3.77, "dielectric-dependent hybrid": 3.59}, {"member": "Ga", "note": "Its own record lists a doubt.", "r²SCAN+rVV10": 2.53, "PBEsol": 2.18, "LDA": 2.18, "HSE06": 3.74, "dielectric-dependent hybrid": 3.48}, {"member": "Gd", "note": "Its own record lists a doubt.", "r²SCAN+rVV10": 2.65, "PBEsol": 2.32, "LDA": 2.23, "HSE06": 3.84, "dielectric-dependent hybrid": 3.69}, {"member": "In", "r²SCAN+rVV10": 2.54, "PBEsol": 2.17, "LDA": 2.15, "HSE06": 3.73, "dielectric-dependent hybrid": 3.5}, {"member": "La", "note": "Its own record lists a doubt.", "r²SCAN+rVV10": 3.0, "PBEsol": 2.67, "LDA": 2.64, "HSE06": 4.22, "dielectric-dependent hybrid": 4.2}, {"member": "Lu", "r²SCAN+rVV10": 2.55, "PBEsol": 2.2, "LDA": 2.16, "HSE06": 3.74, "dielectric-dependent hybrid": 3.55}, {"member": "Nd", "note": "Its own record lists a doubt.", "r²SCAN+rVV10": 2.78, "PBEsol": 2.51, "LDA": 2.31, "HSE06": 3.98, "dielectric-dependent hybrid": 3.89}, {"member": "Sc", "r²SCAN+rVV10": 2.52, "PBEsol": 2.15, "LDA": 2.14, "HSE06": 3.71, "dielectric-dependent hybrid": 3.47}, {"member": "Y", "note": "Its own record lists a doubt.", "r²SCAN+rVV10": 2.6, "PBEsol": 2.26, "LDA": 2.2, "HSE06": 3.79, "dielectric-dependent hybrid": 3.63}], "agreement": {"margin": 0.02, "all methods": {"on_each_member's_sign": {"agree": 13, "disagree": 0}, "on_each_pair's_order": {"agree": 57, "disagree": 1, "too_close_to_tell": 20}}, "PBEsol against r²SCAN+rVV10": {"on_each_member's_sign": {"agree": 13, "disagree": 0}, "on_each_pair's_order": {"agree": 63, "disagree": 0, "too_close_to_tell": 15}, "mean_difference": -0.319, "mean_absolute_difference_as_percent_of_the_mean_size": 12.5, "mean_absolute_difference_in_changes_between_members_as_percent_of_their_mean_size": 30.1}, "LDA against r²SCAN+rVV10": {"on_each_member's_sign": {"agree": 13, "disagree": 0}, "on_each_pair's_order": {"agree": 57, "disagree": 0, "too_close_to_tell": 21}, "mean_difference": -0.395, "mean_absolute_difference_as_percent_of_the_mean_size": 15.4, "mean_absolute_difference_in_changes_between_members_as_percent_of_their_mean_size": 15.1}, "HSE06 against r²SCAN+rVV10": {"on_each_member's_sign": {"agree": 13, "disagree": 0}, "on_each_pair's_order": {"agree": 62, "disagree": 0, "too_close_to_tell": 16}, "mean_difference": 1.18, "mean_absolute_difference_as_percent_of_the_mean_size": 45.9, "mean_absolute_difference_in_changes_between_members_as_percent_of_their_mean_size": 24.4}, "dielectric-dependent hybrid against r²SCAN+rVV10": {"on_each_member's_sign": {"agree": 13, "disagree": 0}, "on_each_pair's_order": {"agree": 63, "disagree": 0, "too_close_to_tell": 15}, "mean_difference": 1.01, "mean_absolute_difference_as_percent_of_the_mean_size": 39.3, "mean_absolute_difference_in_changes_between_members_as_percent_of_their_mean_size": 41.1}}}]}